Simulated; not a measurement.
{"formula": "CaAgSeBr", "space_group": "R-3m", "property": "band gap", "method": {"name": "HSE06, without phonons or spin–orbit coupling, but for the values that name the coupling", "program": "dft", "known_error": "In our tests on 80 compounds of Cu or Ag, HSE06 missed the measured gap by 0.35 eV on average, and was usually too narrow."}, "values": {"band_gap_eV": 2.63, "gap_type": "direct", "valence_top_at": "Γ", "conduction_bottom_at": "Γ", "least_direct_gap_eV": 2.63, "band_gap_with_spin_orbit_eV": 2.54}, "structure": {"cell": {"a": 4.285, "c": 39.713}, "sites": [["Ag", "6c", 0, 0, 0.1865], ["Ca", "6c", 0, 0, 0.4102], ["Se", "6c", 0, 0, 0.1174], ["Br", "6c", 0, 0, 0.2947]], "relaxed_in": "r²SCAN+rVV10", "starting_structure": "a calculated one from the Alexandria database"}, "ground_state": {"method": "r²SCAN+rVV10", "program": "dft", "energy_above_hull_meV_per_atom": 20, "band_gap_eV": 2.07, "magnetic_order": "none"}, "notes_on_the_results": {"notes": ["The gap with spin–orbit coupling is HSE06's, less the 0.09 eV that the coupling takes from the gap in r²SCAN on this structure."]}, "run_times": {"this_property": ["HSE06 single point with band energies (8 atoms, 64 k-points, bands at 2 k-points): 33 s on 16 vCPUs (Intel Xeon).", "r²SCAN single point, 2 runs (8 atoms): 6 s (196 k-points) and 7 s (64 k-points) on 4 vCPUs.", "r²SCAN single point with band energies, 2 runs (8 atoms, 64 k-points): 3 s (bands at 3 k-points) and 7 s (bands at 48 k-points) on 4 vCPUs (AMD EPYC).", "r²SCAN+SOC single point with band energies (8 atoms, 64 k-points, with a search for the band edges over many further k-points): 16 s on 16 vCPUs (Intel Xeon).", "Together these used 15 vCPU-minutes.", "Of these, the runs added for a study of the band edges with spin–orbit coupling (methods run: r²SCAN, r²SCAN+SOC) used 5.8 vCPU-minutes.", "A calculation may also rest on runs that weren't added for it."]}}